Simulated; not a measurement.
{"formula": "C11H8ClN3O", "space_group": "P-1", "property": "orbital make-up of the electronic states", "method": {"name": "r²SCAN+rVV10, with Löwdin's projections of the states", "program": "our DFT code", "known_error": "In our tests on 61 crystals, our DFT code and VASP agreed within 0.05 eV on a centre and 1 point on a share nine times in ten, but another choice of orbitals often changes a share by 10 to 60% of itself, and typically moves a centre by 0.1 eV, or by 0.3 for an early metal's d and 0.7 for a metal's p."}, "notes": ["Our DFT code projects the states on free atoms' orbitals, made orthogonal by Löwdin's method, and our own script averages over energy, so counts and shares are approximate.", "A shell's centre is the mean energy of the middle 80% of its filled states, over all its element's atoms, and its marks are the means around their 10% and 90% points. Its count includes its share of the bonds, so a formally empty shell has one too.", "Energies are from the valence-band top, and states are counted down to −12 eV. A shell may have gaps between its marks, so its centre is a mean and needn't be a level. Weight in a distant band can pull a mark far out, and the centre too.", "The shares of the highest filled and the lowest empty state are means over any states that are degenerate with them. Those within 0.3 eV can differ, since a flatter band nearby can outweigh that state.", "The rest of the states lies in shells that aren't named, such as most elements' outer s, or in no orbital, as between the atoms.", "The remaining notes are on the crystal's structure and ground state.", "In a crystal of molecules, the gap in r²SCAN+rVV10 was typically 35 to 45% narrower than by G₀W₀ in our tests."], "caution": "Some of these results are doubtful; see the notes after them.", "values": {"filled_shells": {"C 2p": {"electrons_per_atom": 2.6, "centre_eV": -5.3, "lower_mark_eV": -9.7, "upper_mark_eV": -1.2}, "H 1s": {"electrons_per_atom": 0.7, "centre_eV": -6.35, "lower_mark_eV": -10.2, "upper_mark_eV": -3.5}, "O 2p": {"electrons_per_atom": 4.6, "centre_eV": -3.34, "lower_mark_eV": -6.8, "upper_mark_eV": -0.8}, "N 2p": {"electrons_per_atom": 3.5, "centre_eV": -4.83, "lower_mark_eV": -10.0, "upper_mark_eV": -1.0}, "Cl 3p": {"electrons_per_atom": 5.1, "centre_eV": -3.3, "lower_mark_eV": -6.7, "upper_mark_eV": -1.7}}, "shares_within_0.3_eV_of_the_valence_band_top_percent": {"C 2p": 62, "N 2p": 16, "Cl 3p": 14, "O 2p": 7, "the rest": 1}, "shares_within_0.3_eV_of_the_conduction_band_bottom_percent": {"C 2p": 47, "N 2p": 41, "O 2p": 8, "the rest": 4}, "shares_of_the_highest_filled_state_percent": {"C 2p": 63, "N 2p": 16, "Cl 3p": 16, "O 2p": 4, "the rest": 1}, "shares_of_the_lowest_empty_state_percent": {"C 2p": 52, "N 2p": 35, "O 2p": 8, "the rest": 4}}, "structure": {"cell": {"a": 5.811, "b": 7.067, "c": 12.967, "alpha": 99.9, "beta": 97.62, "gamma": 110.93}, "sites": [["C", "2i", 0.0273, 0.2097, 0.4526], ["C", "2i", 0.0436, 0.4751, 0.7322], ["C", "2i", 0.05, 1.0013, 0.7587], ["C", "2i", 0.0787, 0.6456, 0.3807], ["C", "2i", 0.1074, 0.4803, 0.2002], ["C", "2i", 0.1941, 0.1147, 0.2999], ["C", "2i", 0.2177, 0.9089, 0.6067], ["C", "2i", 0.2321, 0.2195, 0.405], ["C", "2i", 0.2363, 0.6866, 0.9347], ["C", "2i", 0.2551, 0.0144, 0.7123], ["C", "2i", 0.3881, 0.6436, 0.8672], ["H", "2i", 0.2652, 0.3738, 0.5993], ["H", "2i", 0.3082, 0.5301, 0.2304], ["H", "2i", 0.3172, 0.7724, 0.0174], ["H", "2i", 0.3538, 0.125, 0.2636], ["H", "2i", 0.3775, 0.9243, 0.5701], ["H", "2i", 0.4221, 0.3071, 0.4515], ["H", "2i", 0.4448, 0.1096, 0.7574], ["H", "2i", 0.41, 0.3054, 0.1039], ["O", "2i", 0.3069, 0.7016, 0.4128], ["N", "2i", 0.0115, 0.3746, 0.0987], ["N", "2i", 0.0824, 0.3177, 0.5598], ["N", "2i", 0.2919, 0.5375, 0.7656], ["Cl", "2i", 0.0933, 0.132, 0.8905]], "relaxed_in": "r²SCAN+rVV10", "starting_structure": "a measured one from the Crystallography Open Database"}, "ground_state": {"method": "r²SCAN+rVV10", "program": "our DFT code", "energy_above_hull_meV_per_atom": 284, "magnetic_order": "none"}, "notes_on_the_results": {"notes": ["What a shell has below the lowest energy that is counted, as in the 2s bands of N, O and F, is left out, so its count can be short. That limit may run through a band here, so the marks and centres of H 1s may depend on it."]}, "run_times": {"this_property": ["Our DFT code, r²SCAN+rVV10 single point with density of states (48 atoms, 60 k-points, 495-point k-mesh for the density of states): 95 s on 16 vCPUs (AMD EPYC)."]}}